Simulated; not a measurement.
{"material": "P6/mmm TaB₂(10-11) on Pm-3m TmAu(110)", "family": "joints between two conductors", "design": {"substrate": "TmAu", "film": "TaB2", "fit": 1}, "method": "One abrupt interface between two stoichiometric slabs in vacuum, at 0 K, with the film strained to the substrate. Indices are on the axes of each space group's standard setting. Each crystal was relaxed beforehand in r²SCAN+rVV10 in VASP. The learned potential PET-MAD ranked its faces and endings, and with D3 chose the arrangement, and but for magnetic metals and some other magnets set the film's thinning and inner displacements and each slab's far face, which DFT holds as they are. r²SCAN+rVV10 in our DFT code (PAW, 480 eV, dipole correction) relaxed up to 6 Å on each side of the interface, and the same atoms of each slab alone, for up to three pairs of endings. The values are those of the pair with the highest work of separation less the cost of its two cuts, which is the potential's less what the bare slabs gain in DFT.", "check_against_measurements": {"summary": "The works were compared with published values for 30 pairs. The 6 pairs of solid elements, whose values rest on estimated surface energies, were 0.27 J/m² off (root mean square), but the 24 of a metal on a carbide, nitride or boride, mostly measured as liquid drops and then raised by 28% (the median by which the solid metals' calculated surface energies exceed their liquids' measured surface tensions), were 1.3 J/m² too high on average, and their differences hardly beat predicting none (1.15 against 1.26 J/m²). The work functions of 41 faces, nearly all of elements, were 0.31 eV off, and 0.11 eV too low on average. Works between other compounds, and the distance, are unchecked. About a fifth of the library was added after this comparison: most of its magnets, ordered alloys and semimetals, every crystal of over 24 atoms, and those with Pr, Nd or a noble gas.", "properties": {"work of separation": {"bar": "missed, with an error in a change of 1.18 J/m², against a bar of 0.45 and 1.44 for predicting no change", "least_change_taken_as_resolved": "1.45 J/m²"}, "contact potential": {"bar": "missed, with an error in a change of 0.41 eV, against a bar of 0.30 and 0.82 for predicting no change", "least_change_taken_as_resolved": "0.45 eV"}}}, "known_limit": "Where our DFT code holds a lanthanide's 4f shell in the core, it uses pslibrary's PAW files with an added f projector. That projector was set by agreement with VASP, so a repeat in VASP isn't wholly independent.", "warnings": ["The 4f electrons of Tm are held in the core, as for a trivalent atom, by pslibrary's PAW files with an added f projector that was set by agreement with VASP.", "Nothing tests how far the two crystals would react in time, or whether this interface could be grown. Other faces, endings or oxygen contents can give very different values."], "substrate": {"formula": "TmAu", "space_group": "Pm-3m", "lattice_lengths_A": [3.51, 3.51, 3.51], "face": "(110)", "cells_in_the_ending": 1, "outer_planes_before_relaxing": "TmAu, TmAu at 2.5 Å", "on_the_relaxed_bare_face": "each element's outermost atom lies at a depth of 0.0 Å for Tm and 0.2 Å for Au", "bare_work_function_eV": 3.62}, "film": {"formula": "TaB2", "space_group": "P6/mmm", "lattice_lengths_A": [3.082, 3.082, 3.31], "face": "(10-11)", "cells_in_the_ending": 1, "outer_planes_before_relaxing": "B, Ta at 0.3 Å, B at 0.7 Å, B at 2.1 Å", "on_the_relaxed_bare_face": "each element's outermost atom lies at a depth of 0.0 Å for B and 0.4 Å for Ta", "note": "The lattice lengths are the unstrained crystal's, and the bare levels the strained film's.", "bare_work_function_eV": 4.5}, "fit": "4 cells of TaB₂(10-11) on 3 of TmAu(110), with [1-210] along [1-11], in 52.3 Å² and 102 atoms; the film is strained by +1.1% and −1.4% in the plane and +0.4% along its normal", "values": {"work_of_separation_J_per_m2": 2.68, "shortest_distance_across_A": 2.34, "contact_potential_eV": 0.88}, "standard_errors": {}, "definitions": {"work_of_separation_J_per_m2": "The energy to part the interface into two relaxed slabs, with the film still strained.", "shortest_distance_across_A": "The shortest distance between an atom of the substrate and one of the film.", "contact_potential_eV": "The film's work function less the substrate's, on the bare faces that join."}, "search": ["the learned potential PET-MAD, with D3's dispersion, relaxed 32 placings, and has a work of separation of 2.92 J/m² for this one", "TmAu ends, before relaxing and in one cell of its face, in TmAu, TmAu at 2.5 Å", "TaB₂ ends, before relaxing and in one cell of its face, in B, Ta at 0.3 Å, B at 0.7 Å, B at 2.1 Å", "the potential has no spin, and was given Y in place of Tm"], "other_endings": [], "bonding": "shortest distance across 2.34 Å (B–Au, the film's atom first); contacts within 1.17 times their covalent radii and 0.7 Å of both atoms' shortest: B–Au 3.8 per nm² at 2.34–2.44 Å, B–Tm 13.4 per nm² at 2.53–3.16 Å, Ta–Au 5.7 per nm² at 2.95–3.13 Å, Ta–Tm 5.7 per nm² at 3.05–3.15 Å", "structure": {"cell_A": [[3.51, 4.963, 0.0], [-7.019, 4.963, 0.0], [0.0, 0.0, 38.4]], "symbols": "Tm Au Tm Au Tm Au Tm Au Tm Au Tm Au Tm Au Tm Au Tm Au Tm Au Tm Au Tm Au Tm Au Tm Au Tm Au B Ta B B Ta B B Ta B B Ta B B Ta B B Ta B B Ta B B Ta B B Ta B B Ta B B Ta B B Ta B B Ta B B Ta B B Ta B B Ta B B Ta B B Ta B B Ta B B Ta B B Ta B B Ta B B Ta B B Ta B", "substrate_atoms": 30, "positions_from_the_learned_potential_A": [[-3.51, 4.96, 7.41], [-1.76, 7.44, 7.72], [-3.51, 7.44, 10.1], [-1.76, 4.96, 9.91], [-3.51, 4.96, 12.65], [-1.75, 7.44, 12.65], [-3.45, 7.44, 15.45], [-1.79, 4.91, 15.05], [-3.83, 4.72, 17.87], [-2.05, 7.17, 18.1], [3.51, 4.96, 7.41], [1.75, 2.48, 7.72], [-0.0, 2.48, 10.1], [-5.26, 4.96, 9.91], [0.0, 0.0, 12.65], [1.75, 2.48, 12.65], [0.03, 2.42, 15.23], [-5.23, 4.96, 15.1], [-0.3, 0.22, 17.91], [1.72, 2.5, 17.78], [-0.0, 4.96, 7.41], [-1.76, 2.48, 7.72], [-0.0, 7.44, 10.1], [1.75, 4.96, 9.91], [0.0, 4.96, 12.65], [-1.75, 2.48, 12.65], [-3.47, 2.48, 15.25], [1.78, 4.89, 15.04], [-0.05, 5.08, 17.53], [-1.73, 2.76, 17.82], [-4.58, 3.25, 30.99], [-0.48, 5.94, 30.58], [-2.48, 7.35, 30.63], [-3.39, 7.99, 28.94], [-4.52, 3.2, 28.59], [-6.5, 4.61, 28.26], [-1.3, 6.51, 26.87], [-3.29, 7.92, 26.52], [-4.39, 3.11, 26.18], [-5.31, 3.77, 24.79], [-1.15, 6.41, 24.44], [-3.13, 7.81, 24.1], [-3.18, 2.26, 22.69], [-5.17, 3.67, 22.36], [-1.02, 6.32, 22.02], [-1.96, 6.99, 20.61], [0.43, 7.14, 20.32], [-5.09, 3.62, 19.95], [-0.19, 2.01, 30.99], [-6.62, 4.7, 30.58], [-1.6, 1.14, 30.63], [-2.51, 1.78, 28.94], [-0.13, 1.96, 28.59], [-2.11, 3.37, 28.26], [-0.42, 0.31, 26.87], [-2.41, 1.71, 26.52], [-0.0, 1.87, 26.18], [-0.92, 2.53, 24.79], [-0.27, 0.2, 24.45], [-2.25, 1.6, 24.08], [-5.82, 5.99, 22.73], [-0.78, 2.42, 22.34], [-0.15, 0.12, 22.03], [-1.05, 0.76, 20.51], [-5.68, 5.93, 20.4], [-0.65, 2.32, 19.89], [-2.82, 5.73, 30.99], [-2.24, 3.46, 30.58], [-4.23, 4.87, 30.63], [-5.14, 5.51, 28.94], [-2.76, 5.69, 28.59], [-4.75, 7.09, 28.26], [-3.06, 4.03, 26.87], [-5.04, 5.44, 26.52], [-2.63, 5.6, 26.18], [-3.56, 6.25, 24.79], [-2.9, 3.92, 24.44], [-4.89, 5.33, 24.1], [-1.43, 4.74, 22.7], [-3.41, 6.14, 22.38], [-2.78, 3.83, 22.0], [-3.71, 4.5, 20.52], [-1.34, 4.68, 20.34], [-3.31, 6.09, 20.02], [1.56, 4.49, 30.99], [-4.87, 7.18, 30.58], [0.16, 3.63, 30.63], [-0.75, 4.27, 28.94], [1.62, 4.45, 28.59], [-0.36, 5.85, 28.26], [1.33, 2.79, 26.87], [-0.66, 4.2, 26.52], [1.75, 4.36, 26.18], [0.83, 5.01, 24.79], [1.48, 2.69, 24.45], [-0.5, 4.09, 24.08], [-4.07, 8.47, 22.73], [0.97, 4.91, 22.33], [1.59, 2.61, 22.05], [0.68, 3.25, 20.5], [-3.96, 8.36, 20.4], [1.1, 4.82, 19.91]], "relaxed_positions_A": [[-3.51, 4.96, 7.41], [-1.76, 7.44, 7.72], [-3.51, 7.44, 10.1], [-1.76, 4.96, 9.91], [-3.51, 4.96, 12.65], [-1.75, 7.44, 12.65], [-3.47, 7.44, 15.21], [-1.8, 4.89, 15.06], [-3.66, 4.87, 17.74], [-1.72, 7.31, 17.63], [3.51, 4.96, 7.41], [1.75, 2.48, 7.72], [-0.0, 2.48, 10.1], [-5.26, 4.96, 9.91], [0.0, 0.0, 12.65], [1.75, 2.48, 12.65], [-0.01, 2.45, 15.12], [-5.26, 5.02, 15.07], [-0.15, 0.18, 17.69], [1.85, 2.42, 17.55], [-0.0, 4.96, 7.41], [-1.76, 2.48, 7.72], [-0.0, 7.44, 10.1], [1.75, 4.96, 9.91], [0.0, 4.96, 12.65], [-1.75, 2.48, 12.65], [-3.51, 2.48, 15.18], [1.8, 4.88, 15.02], [0.07, 4.96, 17.44], [-1.69, 2.74, 17.66], [-4.58, 3.23, 30.86], [-0.49, 5.92, 30.45], [-2.48, 7.33, 30.5], [-3.39, 7.97, 28.81], [-4.53, 3.18, 28.46], [-6.51, 4.59, 28.13], [-1.31, 6.49, 26.74], [-3.3, 7.9, 26.39], [-4.4, 3.09, 26.05], [-5.32, 3.74, 24.66], [-1.16, 6.39, 24.32], [-3.15, 7.8, 23.96], [-3.22, 2.26, 22.55], [-5.2, 3.66, 22.22], [-1.06, 6.33, 21.88], [-1.99, 7.0, 20.37], [0.39, 7.15, 20.18], [-5.13, 3.62, 19.71], [-0.2, 1.99, 30.86], [-6.63, 4.68, 30.45], [-1.61, 1.12, 30.5], [-2.52, 1.76, 28.81], [-0.14, 1.94, 28.46], [-2.12, 3.35, 28.13], [-0.43, 0.29, 26.74], [-2.42, 1.69, 26.39], [-0.01, 1.85, 26.05], [-0.93, 2.5, 24.66], [-0.29, 0.19, 24.32], [-2.27, 1.59, 23.95], [-5.86, 5.99, 22.58], [-0.82, 2.41, 22.22], [-0.19, 0.12, 21.88], [-1.08, 0.76, 20.34], [-5.72, 5.93, 20.26], [-0.67, 2.32, 19.72], [-2.83, 5.71, 30.86], [-2.25, 3.43, 30.45], [-4.24, 4.85, 30.5], [-5.15, 5.49, 28.81], [-2.77, 5.66, 28.46], [-4.75, 7.07, 28.13], [-3.06, 4.01, 26.74], [-5.05, 5.42, 26.39], [-2.64, 5.57, 26.05], [-3.56, 6.23, 24.66], [-2.91, 3.91, 24.31], [-4.9, 5.31, 23.96], [-1.47, 4.74, 22.55], [-3.44, 6.14, 22.27], [-2.82, 3.83, 21.86], [-3.76, 4.5, 20.38], [-1.37, 4.67, 20.22], [-3.36, 6.09, 19.93], [1.56, 4.47, 30.86], [-4.88, 7.16, 30.45], [0.15, 3.6, 30.5], [-0.76, 4.24, 28.81], [1.62, 4.42, 28.46], [-0.37, 5.83, 28.13], [1.32, 2.77, 26.74], [-0.66, 4.17, 26.39], [1.74, 4.33, 26.05], [0.82, 4.99, 24.66], [1.47, 2.67, 24.31], [-0.51, 4.07, 23.95], [-4.1, 8.47, 22.57], [0.94, 4.91, 22.22], [1.56, 2.61, 21.9], [0.64, 3.25, 20.34], [-4.01, 8.36, 20.25], [1.05, 4.84, 19.82]], "largest_force_eV_per_A": 0.049}, "run_times": ["structure search with the learned potential PET-MAD and D3 (102 atoms): 142 s on 16 vCPUs (Intel Xeon).", "r²SCAN+rVV10 relaxation of a slab in our DFT code, 3 runs (30 to 102 atoms): 38 to 297 s each on 16 vCPUs (AMD EPYC).", "r²SCAN+rVV10 single point of a slab in our DFT code, 3 runs (30 to 102 atoms): 29 to 151 s each on 16 vCPUs (AMD EPYC)."]}